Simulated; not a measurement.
{"formula": "Al2SbAs", "space_group": "P-4m2", "property": "a dopant's or impurity's charge states, levels and formation energy", "of": {"defect": "Ru on Al's site"}, "series": ["Guests on Al's site in Al2SbAs (P-4m2)", "Ru on Al's site in different crystals"], "results": {"r²SCAN+rVV10": {"method": {"name": "r²SCAN+rVV10 supercell at one k-point, searched from several starting structures in PBEsol, corrected for its size, and set against HSE06's band edges, with the energies of the states that are stable or nearly so from a larger supercell of 96 atoms at four k-points", "program": "VASP 6.6.1 for the supercells and the alignment of the band edges, and our DFT code for the host's permittivities, gap in HSE06 and competing phases, with our own scripts for the search, the relaxations and the size correction", "known_error": "As it's run here, against 33 measured levels of 4d and 5d metals on a site (21 in Si or Ge), this method was 0.18 eV off on average, or 14% of the gap (35% at worst), and mostly too high, where guessing mid-gap is 26% off. Any that it didn't find in the gap (5) count as at its edge. That passed our mark. The tests of the method as it's run here weren't blind: the calculation, and our rules for which values count, were refined after results on those cases had been seen, though nothing was fitted to them. Formation energies were checked only for 8 interstitial 3d metals in Si, and were 0.43 eV (16%) from measured ones on average, and mostly too low.", "formation_energies": "They are VASP's, all raised by 0.05 eV, which is our DFT code's difference from it on single points at a charge of 0, each with its own elements. That is because VASP's PAW files here are lighter."}, "values": {"host_band_gap_in_HSE06_eV": 1.33, "stable_charges": [1, 0, -1], "transition_levels": [{"charges": "+1/0", "above_valence_band_eV": 0.55, "below_conduction_band_eV": 0.78}, {"charges": "0/-1", "above_valence_band_eV": 1.16, "below_conduction_band_eV": 0.17}], "formation_energy_with_fermi_level_at_valence_band_top_eV": {"+2": 3.29, "+1": 2.76, "0": 3.31, "-1": 4.47, "-2": 6.38}, "formation_energy_with_fermi_level_in_mid_gap_eV": 3.31, "growth_for_these_energies": {"favours_the_defect": "most", "chemical_potentials_from_elements_at_0_K_eV": {"Ru": -1.3, "Al": -0.48}, "in_equilibrium_with": ["the phases into which the crystal would decompose, in its place", "elemental Sb", "solid AlSb from the Materials Project", "solid RuAl₂ from the Materials Project"]}, "unpaired_electrons": {"+1": 0, "0": 1, "-1": null}, "capture_of_a_carrier": {"check_of_the_relaxation_energy": {"method": "r²SCAN+rVV10 in VASP, on its own structures, corrected for each cell's size", "in_the_first_supercell_at_one_k_point_eV": 0.16, "in_96_atoms_with_four_k_points_eV": 0.14}, "charge_before": 1, "captures": "electron", "zero_phonon_line_eV": 0.78, "relaxation_energy_eV": 0.16, "mean_phonon_energy_meV": 27, "huang_rhys_factor": 6.0, "classical_barrier_to_nonradiative_capture_eV": 0.58, "emission_peak_if_radiative_eV": 0.62, "emission_width_at_300_K_eV": 0.23}}, "bader_charges": {"method": "Bader's partition of r²SCAN+rVV10's density in our DFT code, on VASP's structures and spins, in units of e. They are usually much smaller than formal charges.", "by_the_cell's_charge": {"+1": {"guest": -0.04, "atom_that_it_replaces": 1.99, "nearest_neighbours": [{"element": "Sb", "count": 2, "mean_charge": -1.14, "in_the_perfect_crystal": -1.91}, {"element": "As", "count": 2, "mean_charge": -1.48, "in_the_perfect_crystal": -2.06}]}, "0": {"guest": -0.05, "atom_that_it_replaces": 1.99, "nearest_neighbours": [{"element": "Sb", "count": 2, "mean_charge": -1.24, "in_the_perfect_crystal": -1.91}, {"element": "As", "count": 2, "mean_charge": -1.62, "in_the_perfect_crystal": -2.06}]}, "−1": {"guest": -0.13, "atom_that_it_replaces": 1.99, "nearest_neighbours": [{"element": "Sb", "count": 2, "mean_charge": -1.3, "in_the_perfect_crystal": -1.91}, {"element": "As", "count": 2, "mean_charge": -1.71, "in_the_perfect_crystal": -2.06}]}}}, "second_code": {"method": "Our DFT code repeated the stable states in r²SCAN+rVV10 as single points on VASP's structures and spins, with its own PAW files and its own energies of the elements. It then searched each for a lower electronic state, with the spin free and the atoms held. The structures, the band edges, any change in a larger supercell and any hydrogen-like estimate are taken from the first calculation, so those aren't checked.", "levels_above_valence_band": {"(+1/0)": {"VASP_eV": 0.55, "dft_eV": 0.55, "difference_as_percent_of_the_gap": -0.2}, "(0/−1)": {"VASP_eV": 1.16, "dft_eV": 1.18, "difference_as_percent_of_the_gap": 1.5}}, "formation_energy_from_the_elements_in_mid_gap": {"VASP_eV": 2.44, "dft_eV": 2.49, "difference_as_percent": 2.1}, "search_by_charge": {"+1": "It found no state more than 0.05 eV lower.", "0": "It found no state more than 0.05 eV lower.", "−1": "It found no state more than 0.05 eV lower."}}, "g0w0": {"method": "Our DFT code ran G₀W₀ from r²SCAN, without spin–orbit coupling, on the host's own cell, with a k-mesh of 4×4×3, and on the defect's closed shells, with the supercell's 48 sites and one k-point. A closed shell's quasiparticle gives the level with the atoms held, and our own code corrects that for the cell's size, taking its charge as a point. VASP's energy of the relaxation that follows is added where an electron leaves, and subtracted where one arrives. A level that takes several electrons at once is the mean of its steps. These levels weren't converged in the cell's size or checked against measurements, and a d or f level can depend strongly on the functional from which G₀W₀ starts.", "host's_gap_eV": 1.6, "levels": {"(+1/0)": {"r²SCAN+rVV10's_level_as_percent_of_HSE06's_gap": 42, "G₀W₀'s_level_above_its_valence_band_eV": 0.65, "as_percent_of_its_gap": 40, "steps": [{"from_charge": 1, "to_charge": 0, "G₀W₀'s_level_with_the_atoms_held_eV": 0.77, "r²SCAN+rVV10's_relaxation_energy_eV": 0.16, "change_in_a_larger_supercell_eV": 0.04}]}, "(0/−1)": {"r²SCAN+rVV10's_level_as_percent_of_HSE06's_gap": 87, "G₀W₀'s_level_above_its_valence_band_eV": 1.29, "as_percent_of_its_gap": 80, "steps": [{"from_charge": -1, "to_charge": 0, "G₀W₀'s_level_with_the_atoms_held_eV": 1.13, "r²SCAN+rVV10's_relaxation_energy_eV": 0.13, "change_in_a_larger_supercell_eV": 0.03}]}}}}, "HSE06": {"method": {"name": "HSE06 supercell at one k-point, with the atoms relaxed from where r²SCAN+rVV10 left them after a search in PBEsol, and also from where the other hybrid did, and corrected for its size, with r²SCAN+rVV10's changes of energy in a larger supercell of 96 atoms at four k-points", "program": "Our DFT code, after the semilocal runs in VASP 6.6.1, with our own scripts for the search, the relaxations and the size correction", "known_error": "As it's run here, against 33 measured levels of 4d and 5d metals on a site (21 in Si or Ge), this method was 0.12 eV off on average, or 10% of the gap (32% at worst), and mostly too high, where guessing mid-gap is 26% off. Any that it didn't find in the gap (6) count as at its edge. That passed our mark. The tests of the method as it's run here weren't blind: the calculation, and our rules for which values count, were refined after results on those cases had been seen, though nothing was fitted to them."}, "values": {"host_band_gap_eV": 1.34, "stable_charges": [1, 0, -1], "transition_levels": [{"charges": "+1/0", "above_valence_band_eV": 0.37, "below_conduction_band_eV": 0.97}, {"charges": "0/-1", "above_valence_band_eV": 1.05, "below_conduction_band_eV": 0.29}], "capture_of_a_carrier": {"check_of_the_relaxation_energy": {"method": "r²SCAN+rVV10 in VASP, on its own structures, corrected for each cell's size", "in_the_first_supercell_at_one_k_point_eV": 0.16, "in_96_atoms_with_four_k_points_eV": 0.14}, "charge_before": 1, "captures": "electron", "zero_phonon_line_eV": 0.97, "relaxation_energy_eV": 0.19, "mean_phonon_energy_meV": 27, "huang_rhys_factor": 7.1, "classical_barrier_to_nonradiative_capture_eV": 0.81, "emission_peak_if_radiative_eV": 0.78, "emission_width_at_300_K_eV": 0.24}}}, "DD-RSH-CAM": {"method": {"name": "DD-RSH-CAM supercell at one k-point, with the atoms relaxed from where r²SCAN+rVV10 left them after a search in PBEsol, and corrected for its size, with r²SCAN+rVV10's changes of energy in a larger supercell of 96 atoms at four k-points", "program": "Our DFT code, after the semilocal runs in VASP 6.6.1, with our own scripts for the search, the relaxations and the size correction", "known_error": "As it's run here, against 31 measured levels of 4d and 5d metals on a site (21 in Si or Ge), this method was 0.17 eV off on average, or 13% of the gap (32% at worst), and mostly too high, where guessing mid-gap is 25% off. Any that it didn't find in the gap (6) count as at its edge. That passed our mark. It gave no value for 2 more. The tests of the method as it's run here weren't blind: the calculation, and our rules for which values count, were refined after results on those cases had been seen, though nothing was fitted to them."}, "values": {"host_band_gap_eV": 1.42, "stable_charges": [1, 0, -1], "transition_levels": [{"charges": "+1/0", "above_valence_band_eV": 0.33, "below_conduction_band_eV": 1.09}, {"charges": "0/-1", "above_valence_band_eV": 1.06, "below_conduction_band_eV": 0.36}], "capture_of_a_carrier": {"charge_before": -1, "captures": "hole", "zero_phonon_line_eV": 1.06, "relaxation_energy_eV": 0.24, "mean_phonon_energy_meV": 24, "huang_rhys_factor": 9.8, "classical_barrier_to_nonradiative_capture_eV": 0.71, "emission_peak_if_radiative_eV": 0.82, "emission_width_at_300_K_eV": 0.27}}}}, "agreement": "The functionals r²SCAN+rVV10, HSE06 and DD-RSH-CAM agree that this defect can turn positive (a donor level) or negative (an acceptor level), and that it is stable at a charge of +1, 0 and −1. A level counts here however deep it is, and needn't dope the crystal. Of the levels that can be compared, (+1/0) differs most: r²SCAN+rVV10, HSE06 and DD-RSH-CAM put it 41%, 28% and 23% of the way up their gaps, and differ by 18% of the gap. These results aren't independent: the hybrids start from r²SCAN+rVV10's structures and spins, or from each other's, and try no other charge, and r²SCAN+rVV10 takes HSE06's band edges. At a charge of −1 their spins differ, with a net moment of 0 μB in r²SCAN+rVV10, 0 μB in HSE06 and 2 μB in DD-RSH-CAM.", "formation_energy_from_the_elements_in_mid_gap": {"about": "The guest comes from its element at 0 K, and any atom that it replaces returns to its own, so no compound limits their chemical potentials. The Fermi level is in the middle of HSE06's gap, and each method has its own lowest charge there. The elements have r²SCAN's structures and magnetic orders in each method, but for weak moments and moves worth under 0.05 eV, and any change that r²SCAN found in a larger supercell is added in each. Unless it's noted otherwise, the r²SCAN and rev-vdW-DF2 values are VASP's, shifted by our DFT code's difference from it on single points in r²SCAN. The HSE06 value comes from the same code and supercells as its levels, with no dispersion forces. The rev-vdW-DF2 value comes from single points in VASP on r²SCAN's structures and spins, at each charge within 0.5 eV of the lowest in r²SCAN. HSE06's and rev-vdW-DF2's formation energies haven't been checked against measurements. HSE06's value rests on elemental Ru, and a hybrid is poorly suited to a metal with partly filled d bands.", "r²SCAN+rVV10": {"program": "VASP, shifted towards our DFT code", "charge": 0, "energy_eV": 2.49}, "HSE06": {"program": "our DFT code", "charge": 0, "energy_eV": 2.16, "by_charge_with_fermi_level_at_valence_band_top_eV": {"+1": 1.78, "0": 2.16, "−1": 3.21}}, "rev-vdW-DF2": {"program": "VASP, shifted towards our DFT code", "charge": 0, "energy_eV": 2.5}, "agreement": {"on_the_sign": "they agree", "spread_eV": 0.34, "spread_as_percent_of_the_mean_size": 14}}, "explaining_quantities": {"about": "These are for the first supercell, and the charges that came out stable, except those whose energy is only an estimate. Each functional relaxes from the last one's structure, and stops once it's predicted to gain under 8 meV more (16 in r²SCAN, after its first step), so distances may be a few hundredths of an Å off its own minimum, or still the last one's. One k-point can split bonds that should be equal, by as much as 6% for a soft centre in a narrow gap, and so a splitting of that size doesn't show a real distortion. A guest's move off its site may be false too. Orbitals are Kohn–Sham ones at the supercell's one k-point, which misses the band edges, and count from that functional's own valence-band top with no correction for the cell's charge, so they aren't transition levels. The nearest atoms needn't all be bonded.", "host_band_edges_on_r²SCAN+rVV10's_structure_with_the_mean_potentials_aligned": {"r²SCAN+rVV10": {"valence_band_top_eV": 0.0, "conduction_band_bottom_eV": 1.02}, "HSE06": {"valence_band_top_eV": -0.25, "conduction_band_bottom_eV": 1.08}}, "host_static_permittivity_in_r²SCAN_principal_values": [11.1, 11.1, 11.2], "r²SCAN+rVV10": {"moments_and_shares": "within VASP's atomic spheres", "nearest_atoms_of_the_replaced_atom_Å": {"As": [2.49, 2.5], "Sb": [2.63, 2.63]}, "by_charge": {"+1": {"nearest_atoms_Å": {"As": [2.41, 2.41], "Sb": [2.54, 2.55]}, "guest_off_its_site_Å": 0.1, "largest_move_of_a_host_atom_Å": 0.15, "the_cell's_moment_μB": 0, "highest_filled_orbital": {"eV": -0.29, "percent_on_the_guest": 25}, "lowest_empty_orbital": {"eV": 0.55, "percent_on_the_guest": 56}}, "0": {"nearest_atoms_Å": {"As": [2.42, 2.43], "Sb": [2.56, 2.57]}, "guest_off_its_site_Å": 0.2, "largest_move_of_a_host_atom_Å": 0.19, "the_cell's_moment_μB": 1, "moment_on_the_guest_μB": 0.59, "highest_filled_orbital": {"eV": 0.25, "percent_on_the_guest": 48}, "lowest_empty_orbital": {"eV": 0.92, "percent_on_the_guest": 65}}, "-1": {"is_settled": false, "nearest_atoms_Å": {"As": [2.41, 2.42], "Sb": [2.57, 2.57]}, "guest_off_its_site_Å": 0.32, "largest_move_of_a_host_atom_Å": 0.27, "the_cell's_moment_μB": 0, "highest_filled_orbital": {"eV": 0.67, "percent_on_the_guest": 64}, "lowest_empty_orbital": {"eV": 1.39, "percent_on_the_guest": 53}}}}, "HSE06": {"moments_and_shares": "Hirshfeld's and Voronoi's, in our DFT code", "nearest_atoms_of_the_replaced_atom_Å": {"As": [2.5, 2.5], "Sb": [2.62, 2.62]}, "by_charge": {"+1": {"nearest_atoms_Å": {"As": [2.39, 2.4], "Sb": [2.53, 2.53]}, "guest_off_its_site_Å": 0.1, "largest_move_of_a_host_atom_Å": 0.16, "the_cell's_moment_μB": 0, "highest_filled_orbital": {"eV": -0.36, "percent_on_the_guest": 3}, "lowest_empty_orbital": {"eV": 0.91, "percent_on_the_guest": 34}}, "0": {"nearest_atoms_Å": {"As": [2.42, 2.43], "Sb": [2.55, 2.56]}, "guest_off_its_site_Å": 0.21, "largest_move_of_a_host_atom_Å": 0.21, "the_cell's_moment_μB": 1, "moment_on_the_guest_μB": 0.65, "highest_filled_orbital": {"eV": 0.09, "percent_on_the_guest": 21}, "lowest_empty_orbital": {"eV": 1.36, "percent_on_the_guest": 42}}, "-1": {"nearest_atoms_Å": {"As": [2.41, 2.42], "Sb": [2.55, 2.56]}, "guest_off_its_site_Å": 0.35, "largest_move_of_a_host_atom_Å": 0.3, "the_cell's_moment_μB": 0, "highest_filled_orbital": {"eV": 0.46, "percent_on_the_guest": 34}, "lowest_empty_orbital": {"eV": 1.8, "percent_on_the_guest": 22}}}}, "DD-RSH-CAM": {"moments_and_shares": "Hirshfeld's and Voronoi's, in our DFT code", "nearest_atoms_of_the_replaced_atom_Å": {"As": [2.5, 2.5], "Sb": [2.62, 2.62]}, "by_charge": {"+1": {"nearest_atoms_Å": {"As": [2.39, 2.39], "Sb": [2.52, 2.52]}, "guest_off_its_site_Å": 0.09, "largest_move_of_a_host_atom_Å": 0.16, "the_cell's_moment_μB": 0, "highest_filled_orbital": {"eV": -0.37, "percent_on_the_guest": 1}, "lowest_empty_orbital": {"eV": 1.05, "percent_on_the_guest": 33}}, "0": {"nearest_atoms_Å": {"As": [2.42, 2.44], "Sb": [2.55, 2.56]}, "guest_off_its_site_Å": 0.2, "largest_move_of_a_host_atom_Å": 0.2, "the_cell's_moment_μB": 1, "moment_on_the_guest_μB": 0.83, "highest_filled_orbital": {"eV": -0.02, "percent_on_the_guest": 15}, "lowest_empty_orbital": {"eV": 1.48, "percent_on_the_guest": 32}}, "-1": {"nearest_atoms_Å": {"As": [2.49, 2.49], "Sb": [2.57, 2.57]}, "guest_off_its_site_Å": 0.08, "largest_move_of_a_host_atom_Å": 0.15, "the_cell's_moment_μB": 2, "moment_on_the_guest_μB": 1.62, "highest_filled_orbital": {"eV": 0.38, "percent_on_the_guest": 27}, "lowest_empty_orbital": {"eV": 1.71, "percent_on_the_guest": 28}}}}}, "structure": {"host": {"relaxed_in": "r²SCAN+rVV10", "relaxed_by": "our DFT code", "cell": {"a": 4.179, "c": 5.918}, "sites": [["Al", "2g", 0, 0.5, 0.2691], ["Sb", "1a", 0, 0, 0], ["As", "1c", 0.5, 0.5, 0.5]], "starting_structure": "an ordered model of a disordered alloy, made by putting other elements into a structure from the Materials Project or the Crystallography Open Database and relaxing it with the learned potential PET-OMat"}, "defect_in_r²SCAN+rVV10": {"supercell_vectors_Å": [[-4.179, -8.358, -5.918], [4.179, -8.358, 5.918], [-8.358, 4.179, 5.918]], "the_16_nearest_atoms_from_the_guest_by_charge_Å": {"+1": [["As", -2.07, 0.0, 1.23], ["As", 2.07, -0.01, 1.24], ["Sb", 0.02, 1.99, -1.59], ["Sb", 0.01, -2.0, -1.58], ["Al", -2.08, 2.11, 2.6], ["Al", -2.09, -2.12, 2.6], ["Al", 2.07, 2.11, 2.63], ["Al", 2.07, -2.12, 2.62], ["Al", 0.0, 4.17, -0.04], ["Al", 0.0, -4.18, -0.04], ["Al", 4.2, -0.01, -0.13], ["Al", -4.22, 0.01, -0.12], ["Al", -2.09, 2.05, -3.27], ["Al", -2.1, -2.06, -3.27], ["Al", 2.1, -2.06, -3.3], ["Al", 2.1, 2.07, -3.29]], "0": [["As", -2.17, -0.01, 1.07], ["As", 2.17, -0.02, 1.1], ["Sb", 0.01, 1.95, -1.67], ["Sb", 0.01, -1.95, -1.66], ["Al", -2.11, 2.07, 2.46], ["Al", -2.11, -2.09, 2.47], ["Al", 2.1, 2.07, 2.5], ["Al", 2.1, -2.09, 2.5], ["Al", -0.01, 4.15, -0.16], ["Al", 0.03, -4.16, -0.16], ["Al", 4.27, -0.01, -0.22], ["Al", -4.31, 0.01, -0.2], ["Al", -2.07, 2.05, -3.34], ["Al", -2.08, -2.06, -3.33], ["Al", 2.07, -2.05, -3.36], ["Al", 2.08, 2.06, -3.35]], "-1, not settled": [["As", -2.24, -0.01, 0.89], ["As", 2.24, -0.01, 0.92], ["Sb", 0.0, -1.88, -1.74], ["Sb", 0.0, 1.89, -1.74], ["Al", -2.14, 2.04, 2.31], ["Al", -2.13, -2.06, 2.32], ["Al", 2.12, 2.04, 2.35], ["Al", 2.12, -2.06, 2.34], ["Al", -0.02, 4.13, -0.3], ["Al", 0.05, -4.13, -0.31], ["Al", 4.34, -0.01, -0.33], ["Al", -4.37, 0.02, -0.3], ["Sb", -0.02, 2.06, 3.92], ["Sb", -0.01, -2.07, 3.92], ["Al", 2.04, -2.03, -3.44], ["Al", -2.05, 2.05, -3.43]]}}}, "notes": {"on all the methods": ["Charges from +3 to −3 were calculated, in a supercell of 48 atoms whose images lie 11.1 Å apart. There, at one mean-value k-point, away from Γ, VASP relaxed 48 defect structures with PBEsol, and then, with r²SCAN+rVV10, the best at each charge that the defect held. A relaxation stops, often at its first step in the second functional, once it is predicted to gain under 4 meV more in the first or 8 meV in the second (16 after its first step), and that gain is counted. One that runs out of steps may have up to 50 meV left. The size correction (after Kumagai and Oba) uses a static permittivity of 11.1 to 11.2 by axis. Of the structures in PBEsol, 12 began from random distortions, at charges of +1, 0 and −1. Where PBEsol left other forms near the best there, the lowest few were relaxed in r²SCAN+rVV10 too. That stage found no clearly lower state that is counted.", "Only the nearest neighbours are listed, so longer bonds may be left out.", "Every value leaves out spin–orbit coupling, which in r²SCAN+rVV10 narrows the host's gap by 0.17 eV (17%).", "The host was relaxed with its symmetry kept. On a coarser k-mesh that both codes took, VASP's gap with the supercell's PAW files differs from our DFT code's in HSE06 by +0.025 eV (+1.9%), and in DD-RSH-CAM by +0.101 eV (+7.2%). The conduction-band bottom is set by our DFT code's gap, so depths below it from VASP's cells would change by as much against VASP's own.", "DD-RSH-CAM's share of exact exchange comes from the electronic permittivity in r²SCAN, and wasn't made self-consistent. Fitted to the screening in the random-phase approximation on r²SCAN's bands, its inverse range is 1.17 Å⁻¹.", "The search can still miss a lower structure. In 91 settled defects of a random sample, twelve further random starting structures at each charge that they held lowered the least energy at some Fermi level by over 0.1 eV in 11, in r²SCAN's first supercell. The median of those falls was 0.4 eV (17% of the gap), and the largest 1.9 eV. Counting unstable charges too, 27 of 424 states fell by over 0.1 eV. This record's values include no such further random structures.", "To scale any error here, 0.1 eV is 7.5% of this crystal's gap in HSE06. The tests and other runs of ours that the methods' notes cite mostly used earlier builds of the programs."], "on r²SCAN+rVV10": ["Aligned by the mean electrostatic potential, HSE06's valence-band top lies 0.25 eV below r²SCAN+rVV10's, and its conduction-band bottom 0.06 eV above r²SCAN+rVV10's, whose gap is 1.02 eV with the supercell's settings. Unless it is said below, a deep level stays put while those edges move, so its depth changes by that edge's shift.", "With r²SCAN+rVV10, VASP also relaxed the states that are stable or nearly so in a larger supercell, of 96 atoms whose images lie 14.5 Å apart, and corrected them likewise. That changed their energies by +0.06 eV at +1, +0.10 eV at 0 and +0.12 eV at −1. In that cell they and the perfect crystal were last relaxed with four k-points in place of one, which by itself changed their energies by up to 0.16 eV. The results include those changes, while the structures and the relaxation that follows a capture are the first cell's. Any other charge takes the change of the nearest one that was repeated. Counting from the valence-band top, the first cell alone gave (+1/0) at 0.52 eV; (0/−1) at 1.14 eV.", "At a charge of −1, it has 2 As at 2.42 Å and 2 Sb at 2.57 Å, where Al had 2 As at 2.50 Å and 2 Sb at 2.63 Å, and lies 0.3 Å off the site. At a charge of 0, with one unpaired electron and 77% of the atoms' spin on one Ru, it has 2 As at 2.43 Å and 2 Sb at 2.56 Å, where Al had 2 As at 2.50 Å and 2 Sb at 2.63 Å. At a charge of +1, it has 2 As at 2.41 Å and 2 Sb at 2.54 Å, where Al had 2 As at 2.50 Å and 2 Sb at 2.63 Å.", "These energies put the crystal 37 meV per atom above its competing phases of other formulas, so it is taken as level with them, which narrows the chemical potentials' range or fixes them.", "At a charge of +1 the defect can capture an electron from the conduction-band bottom, which frees 0.78 eV. The atoms then move, by 2.5 amu^½ Å in mass-weighted distance, and give 0.16 eV to phonons, so the emission peaks at 0.62 eV. Of that relaxation, 0.03 eV is the correction for the cell's size, mostly for the ions' polarisation beyond it. The motion and its forces are only those within the cell. By the forces that set off that motion, the phonons' mean energy is 27 meV, and so the Huang–Rhys factor is 6.0. That makes the band 0.16 eV wide at half its height in the cold, and 0.23 eV at 300 K. The two states' parabolas cross 0.58 eV up, which is the classical barrier to capture without light. Any error in HSE06's gap passes into these energies. Stiff modes rule the phonons' mean energy, so the Huang–Rhys factor is a lower bound. This isn't the light of a transition within Ru's own d or f shells, which wasn't calculated. In our tests of an earlier version of this method in GaN, emission peaks were 0.15 to 0.9 eV too low, or 4 to 26% of its gap.", "Where Ru has a partly filled d or f shell, its levels are less sure, since r²SCAN misplaces such a shell. The spin isn't settled, since in the first supercell, with two unpaired electrons the charge of −1 lies only about 0.11 eV higher than with none.", "With the Fermi level at the valence-band top, the formation energy is 4.06 eV at a charge of +3 and 8.70 eV at −3. By these runs those charges are never stable, and in a larger cell the defect may not keep them.", "At a charge of +2, where it isn't stable, the last carriers may be the band's own, which only so small a cell holds near the defect.", "The chemical potentials rest on energies at 0 K in r²SCAN+rVV10, by our DFT code, of the elements, the host and any competing phases, each relaxed within its symmetry and searched for lower magnetic states in small cells. Those phases were picked from lists of known and predicted crystals by earlier calculations and learned potentials' estimates, so one may have been missed. Unmeasured cells that seem to be only the host with a little of the guest weren't counted."], "on HSE06": ["Our DFT code then relaxed the perfect cell and ten of the defect's structures in HSE06, on the same lattice but without dispersion forces. The perfect cell's atoms moved by up to 0.01 Å, which gained 0.01 eV, and the defect's structures were given the same moves beforehand. The valence-band top and the gap of 1.34 eV are HSE06's by our DFT code for the crystal's own cell, whose atoms were relaxed likewise, but on a k-mesh and with its symmetry kept. That widened the gap by 0.01 eV.", "At each structure's end our DFT code searched for a lower electronic state, with the net spin free. The atoms were held in that search, so it can miss a state that is lower only once they have moved. At a charge of −3 the state that counts is that search's, with opposed moments and no net spin, and lies 0.04 eV below the state with no net spin from which the search began, which is part of its gain on relaxing.", "At a charge of −1 the defect was also relaxed from the structure and spin that it has in DD-RSH-CAM, which gave no clearly lower state that it holds tightly.", "With r²SCAN+rVV10, VASP also relaxed the states that are stable or nearly so in a larger supercell, of 96 atoms whose images lie 14.5 Å apart, and corrected them likewise. That changed their energies by +0.06 eV at +1, +0.10 eV at 0 and +0.12 eV at −1. In that cell they and the perfect crystal were last relaxed with four k-points in place of one, which by itself changed their energies by up to 0.16 eV. HSE06 wasn't run in that cell, and its energies at those charges are given the same changes. Any other charge takes the change of the nearest one that was repeated.", "As the Fermi level rises through the gap, the defect's charge goes from +1 to 0, then −1. (+1/0) lies 0.37 eV above the valence-band top and 0.97 eV below the conduction-band bottom. (0/−1) lies 1.05 eV above the valence-band top and 0.29 eV below the conduction-band bottom.", "Counting from the valence-band top, the study from r²SCAN+rVV10's energies, in HSE06's gap of 1.33 eV on r²SCAN's structure, has (+1/0) at 0.55 eV; (0/−1) at 1.16 eV.", "At a charge of −1, it has 2 As at 2.41 Å and 2 Sb at 2.56 Å, where Al had 2 As at 2.50 Å and 2 Sb at 2.62 Å, and lies 0.3 Å off the site. At a charge of 0, with one unpaired electron and 63% of the atoms' spin on one Ru, it has 2 As at 2.42 Å and 2 Sb at 2.55 Å, where Al had 2 As at 2.50 Å and 2 Sb at 2.62 Å. At a charge of +1, it has 2 As at 2.40 Å and 2 Sb at 2.53 Å, where Al had 2 As at 2.50 Å and 2 Sb at 2.62 Å.", "In HSE06 some of the charge is in a band at a charge of +3 and +2, so those are left out.", "The defect's own relaxation in HSE06 gained 0.01 eV at +1, 0.01 eV at 0, 0.02 eV at −1, 0.01 eV at −2 and 0.06 eV at −3.", "At a charge of +1 the defect can capture an electron from the conduction-band bottom, which frees 0.97 eV. The atoms then move, by 2.8 amu^½ Å in mass-weighted distance, and give 0.19 eV to phonons, so the emission peaks at 0.78 eV. Of that relaxation, 0.03 eV is the correction for the cell's size, mostly for the ions' polarisation beyond it. The motion and its forces are only those within the cell. By the forces that set off that motion, the phonons' mean energy is 27 meV, and so the Huang–Rhys factor is 7.1. That makes the band 0.17 eV wide at half its height in the cold, and 0.24 eV at 300 K. The two states' parabolas cross 0.81 eV up, which is the classical barrier to capture without light. Any error in HSE06's gap passes into these energies. Stiff modes rule the phonons' mean energy, so the Huang–Rhys factor is a lower bound. This isn't the light of a transition within Ru's own d or f shells, which wasn't calculated. This hybrid's light, as it's calculated here, wasn't checked against measurement.", "Where Ru has a partly filled d or f shell, its levels are less sure, since its starting structures and spins come from semilocal functionals, and a hybrid too can misplace such a shell."], "on DD-RSH-CAM": ["Our DFT code then relaxed the perfect cell and nine of the defect's structures in DD-RSH-CAM, on the same lattice but without dispersion forces. The perfect cell's atoms moved by up to 0.01 Å, which gained 0.00 eV, and the defect's structures were given the same moves beforehand. The valence-band top and the gap of 1.42 eV are DD-RSH-CAM's by our DFT code for the crystal's own cell, whose atoms were relaxed likewise, but on a k-mesh and with its symmetry kept. That widened the gap by 0.01 eV. DD-RSH-CAM's share of exact exchange falls from 100% at short range to 11% at long range, which is the inverse of the crystal's electronic permittivity, and is half way between at 0.4 Å.", "At each structure's end our DFT code searched for a lower electronic state, with the net spin free. The atoms were held in that search, so it can miss a state that is lower only once they have moved. At a charge of −3 it found a state 0.06 eV lower, with a net moment of 0.0 μB, which isn't counted, since a carrier is in a band or a wide orbital there, which gains too much by exchange with itself in so small a cell.", "With r²SCAN+rVV10, VASP also relaxed the states that are stable or nearly so in a larger supercell, of 96 atoms whose images lie 14.5 Å apart, and corrected them likewise. That changed their energies by +0.06 eV at +1, +0.10 eV at 0 and +0.12 eV at −1. In that cell they and the perfect crystal were last relaxed with four k-points in place of one, which by itself changed their energies by up to 0.16 eV. DD-RSH-CAM wasn't run in that cell, and its energies at those charges are given the same changes. Any other charge takes the change of the nearest one that was repeated.", "As the Fermi level rises through the gap, the defect's charge goes from +1 to 0, then −1. (+1/0) lies 0.33 eV above the valence-band top and 1.09 eV below the conduction-band bottom. (0/−1) lies 1.06 eV above the valence-band top and 0.36 eV below the conduction-band bottom.", "Counting from the valence-band top, the study from r²SCAN+rVV10's energies, in HSE06's gap of 1.3 eV, has (+1/0) at 0.55 eV; (0/−1) at 1.16 eV. That puts (+1/0) 0.78 eV and (0/−1) 0.17 eV below HSE06's conduction-band bottom.", "At a charge of −1, with two unpaired electrons and 75% of the atoms' spin on one Ru, it has 2 As at 2.49 Å and 2 Sb at 2.57 Å, where Al had 2 As at 2.50 Å and 2 Sb at 2.62 Å. At a charge of 0, with one unpaired electron and 73% of the atoms' spin on one Ru, it has 2 As at 2.43 Å and 2 Sb at 2.56 Å, where Al had 2 As at 2.50 Å and 2 Sb at 2.62 Å. At a charge of +1, it has 2 As at 2.39 Å and 2 Sb at 2.52 Å, where Al had 2 As at 2.50 Å and 2 Sb at 2.62 Å.", "In DD-RSH-CAM some of the charge is in a band at a charge of +3 and +2, so those are left out.", "The defect's own relaxation in DD-RSH-CAM gained 0.01 eV at +1, 0.01 eV at 0, 0.02 eV at −1, 0.01 eV at −2 and 0.02 eV at −3.", "At a charge of −1 the defect can capture a hole from the valence-band top, which frees 1.06 eV. The atoms then move, by 3.8 amu^½ Å in mass-weighted distance, and give 0.24 eV to phonons, so the emission peaks at 0.82 eV. Of that relaxation, 0.03 eV is the correction for the cell's size, mostly for the ions' polarisation beyond it. The motion and its forces are only those within the cell. By the forces that set off that motion, the phonons' mean energy is 24 meV, and so the Huang–Rhys factor is 9.8. That makes the band 0.18 eV wide at half its height in the cold, and 0.27 eV at 300 K. The two states' parabolas cross 0.71 eV up, which is the classical barrier to capture without light. Any error in DD-RSH-CAM's gap passes into these energies. Stiff modes rule the phonons' mean energy, so the Huang–Rhys factor is a lower bound. This isn't the light of a transition within Ru's own d or f shells, which wasn't calculated. This hybrid's light, as it's calculated here, wasn't checked against measurement. This capture's relaxation rests on one k-point in the first supercell, and has no usable check on more. ", "Where Ru has a partly filled d or f shell, its levels are less sure, since its starting structures and spins come from semilocal functionals, and a hybrid too can misplace such a shell."]}, "run_times": ["HSE06 single point, with a search for lower states, in our DFT code, 2 runs (48 atoms): 197 to 325 s each on 8 vCPUs (AMD EPYC, Intel Xeon).", "HSE06 relaxation, with a search for lower states, in our DFT code, 11 runs (48 atoms): 181 to 3,484 s each on 8 vCPUs (AMD EPYC, Intel Xeon).", "HSE06 band edges of the host in our DFT code, 2 runs (4 atoms): 6 s each on 16 vCPUs (AMD EPYC).", "HSE06 relaxation of the host's own cell in our DFT code (4 atoms): 9 s on 8 vCPUs (AMD EPYC).", "DD-RSH-CAM single point, with a search for lower states, in our DFT code, 2 runs (48 atoms): 254 to 380 s each on 8 vCPUs (AMD EPYC, Intel Xeon).", "DD-RSH-CAM relaxation, with a search for lower states, in our DFT code, 10 runs (48 atoms): 280 to 4,146 s each on 8 vCPUs (AMD EPYC, Intel Xeon).", "DD-RSH-CAM band edges of the host in our DFT code, 2 runs (4 atoms): 7 s each on 16 vCPUs (AMD EPYC).", "DD-RSH-CAM relaxation of the host's own cell in our DFT code (4 atoms): 16 s on 8 vCPUs (Intel Xeon).", "HSE06 single point of a reference in our DFT code, 2 runs (1 to 2 atoms): 7 to 35 s each on 8 vCPUs (AMD EPYC).", "r²SCAN+rVV10 single point, with a search for lower states, in our DFT code, 4 runs (48 atoms): 70 to 78 s each on 8 vCPUs (AMD EPYC).", "r²SCAN+rVV10 single point of a reference in our DFT code, 2 runs (1 to 2 atoms): 2 to 4 s each on 8 vCPUs (AMD EPYC).", "G₀W₀ of the host in our DFT code (4 atoms): 28 s on 16 vCPUs (Intel Xeon).", "G₀W₀ of a doped supercell in our DFT code, 2 runs (48 atoms): 60 s each on 16 vCPUs (Intel Xeon)."]}